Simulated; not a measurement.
{"formula": "YPd6Cu6", "space_group": "Immm", "property": "electric field gradients and quadrupole couplings", "method": {"name": "r²SCAN", "program": "our DFT code", "known_error": "In our tests on 74 crystals, 83 quadrupole couplings of various elements lay typically 10% from the measured ones, and within 25% four times in five, though small ones can be far off."}, "notes": ["The gradients are for atoms at rest. Vzz is the tensor's principal value of largest size. A coupling is the size of eQVzz/h, for the isotope's tabulated quadrupole moment Q (Stone, IAEA, INDC(NDS)-0833, 2021). A site's number counts its element's sites in the structure's order."], "caution": "Some of these results are doubtful; see the notes after them.", "values": {"sites": {"Y": {"Vzz_1e21_V_per_m2": 2.6, "asymmetry": 0.05}, "Pd1": {"Vzz_1e21_V_per_m2": 3.03, "asymmetry": 0.49, "isotope": "105Pd", "quadrupole_coupling_size_MHz": 48.4, "highest_NQR_line_MHz": 13.9}, "Pd2": {"Vzz_1e21_V_per_m2": -2.41, "asymmetry": 0.65, "isotope": "105Pd", "quadrupole_coupling_size_MHz": 38.5, "highest_NQR_line_MHz": 10.8}, "Pd3": {"Vzz_1e21_V_per_m2": 2.79, "asymmetry": 0.37, "isotope": "105Pd", "quadrupole_coupling_size_MHz": 44.6, "highest_NQR_line_MHz": 13.0}, "Cu1": {"Vzz_1e21_V_per_m2": 0.39, "asymmetry": 0.6, "Vzz_axis": "along a", "isotope": "63Cu", "quadrupole_coupling_size_MHz": 2.06, "highest_NQR_line_MHz": 1.09}, "Cu2": {"Vzz_1e21_V_per_m2": -1.46, "asymmetry": 0.97, "isotope": "63Cu", "quadrupole_coupling_size_MHz": 7.79, "highest_NQR_line_MHz": 4.46}}}, "structure": {"cell": {"a": 4.938, "b": 8.551, "c": 8.751}, "sites": [["Y", "2a", 0, 0, 0], ["Pd", "4g", 0, 0.3428, 0], ["Pd", "4h", 0, 0.311, 0.5], ["Pd", "4i", 0, 0, 0.3468], ["Cu", "4j", 0.5, 0, 0.2373], ["Cu", "8k", 0.25, 0.25, 0.25]], "relaxed_in": "r²SCAN", "starting_structure": "a calculated one from the Alexandria database"}, "ground_state": {"method": "r²SCAN", "program": "our DFT code", "energy_above_hull_meV_per_atom": 2, "magnetic_order": "none"}, "notes_on_the_results": {"notes": ["At Cu1, a coarser mesh of k-points changes the gradient by 12%.", "By Löwdin's projections, Cu1's d orbitals hold 9.78 electrons, and dxy + dx²−y² − (dxz + dyz)/2 − dz² is −0.01, with z along the axis of Vzz; Cu2's d orbitals hold 9.77 electrons, and dxy + dx²−y² − (dxz + dyz)/2 − dz² is 0.00, with z along the axis of Vzz. These counts move charge from anions to cations, so they compare only between sites with like neighbours, and to about 0.03 electron. A positive imbalance makes Vzz more positive, but uneven p orbitals, which aren't counted, often outweigh it.", "The gradient at Pd1, Pd2 and Pd3 is what is left of large parts that cancel. In our repeats of gradients over 0.3 × 10²¹ V/m² that passed our other checks, our DFT code's and VASP's sizes differed by over a quarter at 3 of 36 sites of Pd and 12 of 55 of Pt.", "At Y, Pd1, Pd2 and Pd3, a coarser mesh of k-points may change the gradient by up to a quarter, or by 0.04 × 10²¹ V/m² where it is small.", "Where the asymmetry is near 1, Vzz's sign and axis say little."]}, "run_times": {"this_property": ["Our DFT code, r²SCAN single point with electric field gradients, 2 runs (13 atoms): 16 s (500 k-points) and 34 s (1,215 k-points) on 16 vCPUs (AMD EPYC).", "Our DFT code, r²SCAN single point (13 atoms, 500 k-points): 22 s on 16 vCPUs (AMD EPYC).", "Together these used 19 vCPU-minutes."]}}